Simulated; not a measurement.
{"formula": "Na2Cu(NO3)4", "space_group": "P2_1/c", "property": "band gap and magnetic moments under pressure", "method": {"name": "r²SCAN, from cells of slightly less and more volume with the shape and atoms relaxed, at 0 K", "program": "dft", "known_error": "In our tests of r²SCAN on nine mostly stiff crystals without moments, the gap's dE/d ln V was on average 1.0 eV from the measured one and its dE/dP 7 meV per GPa, though a soft crystal's error per GPa can be many times that, and those tests say nothing of a magnet's slopes."}, "notes": ["The remaining notes are on the crystal's structure and ground state.", "r²SCAN can choose the wrong magnetic order, or give one to a crystal that really has none."], "caution": "Some of these results are doubtful; see the notes after them.", "values": {"gap_slope_with_pressure_meV_per_GPa": 18.5, "gap_slope_with_log_volume_eV": -0.44, "least_direct_gap_slope_with_log_volume_eV": -0.05, "log_moment_slope_with_log_volume": 0.02, "hydrostatic_bulk_modulus_GPa": 23.8}, "structure": {"cell": {"a": 6.989, "b": 7.705, "c": 8.946, "beta": 91.17}, "sites": [["Na", "4e", 0.2784, 0.0638, 0.3855], ["Cu", "2a", 0, 0, 0], ["N", "4e", 0.1428, 0.1019, 0.7276], ["N", "4e", 0.3043, 0.7118, 0.5608], ["O", "4e", 0.0466, 0.5251, 0.1886], ["O", "4e", 0.1494, 0.1453, 0.8675], ["O", "4e", 0.1678, 0.6992, 0.4626], ["O", "4e", 0.2348, 0.1916, 0.6411], ["O", "4e", 0.3252, 0.5971, 0.6554], ["O", "4e", 0.4083, 0.6588, 0.0535]], "relaxed_in": "r²SCAN", "starting_structure": "a calculated one from the Materials Project"}, "ground_state": {"method": "r²SCAN", "program": "dft", "energy_above_hull_meV_per_atom": 0, "band_gap_eV": 1.73, "magnetic_order": "ferromagnetic", "kind_of_order_is_decided_in_this_method": false}, "notes_on_the_results": {"notes": ["With 2% less and more volume (steps of 0.02 in ln V), and the shape and atoms relaxed, in the same magnetic order, the pressure changes by +0.50 and −0.45 GPa, which is a bulk modulus of 23.8 GPa. Each 1% of volume changes a by 0.49%, b by 0.25% and c by 0.27%, and the angles too.", "The r²SCAN gap changes by +9 meV when squeezed and by −9 meV when stretched, so dE/d ln V is −0.44 eV and dE/dP is 18.5 meV per GPa.", "The least direct gap changes by 0 meV when squeezed and by −2 meV when stretched, so its dE/d ln V is −0.05 eV and its dE/dP is 1.9 meV per GPa. The two sides differ, so that slope is rough.", "The integral of the spin density's size, which is 0.06 μB per atom, changes by −0.04% when squeezed and by +0.04% when stretched, so d ln m/d ln V is 0.02. The net moment doesn't change.", "A slope of under 1 eV in the volume is within the method's error, so even its sign is unsure.", "The remaining notes are on the crystal's structure and ground state.", "The magnetic order is undecided, since the lowest states are too close to rank with confidence.", "The gap depends on the order: in r²SCAN and on the same k-points, another state, with opposed spins and no net moment, has a gap that is 0.05 eV wider.", "Without a U, the gap in r²SCAN of a compound with moments on an open d shell can be several times too narrow."]}, "run_times": {"this_property": ["r²SCAN relaxation in a fixed cell, 9 runs (38 atoms, 90 k-points, spin-polarised): from 33 s (3 steps) to 2.4 min (7 steps) on 16 vCPUs, summing to 11 min.", "r²SCAN single point with band energies, 3 runs (38 atoms, 90 k-points, spin-polarised): from 31 s (bands at 37 k-points) to 55 s (bands at 59 k-points) on 16 vCPUs, summing to 2.1 min.", "Together these used 3.5 vCPU-hours."]}}